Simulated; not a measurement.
{"material": "amorphous Hf₉₅Zr₅ oxide", "family": "amorphous high-κ oxides", "design": {"base": "Hf", "second": "Zr", "second_percent": 5, "third": null, "third_percent": 0, "fourth": null, "fourth_percent": 0, "nitrogen": 0}, "nominal_atomic_percent": {"Hf": 31.67, "O": 66.67, "Zr": 1.67}, "method": "One cell of this glass, which learned potentials quenched from the melt and DFT then relaxed. One cell's values scatter about the glass's. Springs kept the hot anions from pairing. So fast a quench leaves more disorder than a real glass has, and the composition may really crystallise or unmix. VASP then calculated the cells in r²SCAN+rVV10 at one k-point, without spin. A learned potential proposes how the ions follow a strain or a field, and directions in which it slides are pinned. That can leave one cell's modulus a fifth too high. The moduli are Voigt's averages, an upper bound. Neighbours are counted within 1.32 times the cation's usual distance to its three nearest anions, and their means are over the cations. The mean bond length averages each kind of bond's median. The formation energy is from the elements' crystals and molecules, with no correction. The electrons' responses are plain r²SCAN's. The spectrum is of independent electrons on a finer mesh, with the empty bands raised by HSE06's shift. Tauc's line is fitted where α is 30,000 to 200,000 per cm, and no gap is given where it ends well below the cells' lowest transitions. The index is at 633 nm, from ε∞ in a finite field, with that spectrum's dispersion.", "check_against_measurements": {"summary": "Against measurements on dense films and bulk glasses of oxides and oxynitrides, this method's mean error, and its root-mean-square error in a change, were: density 1% low and 5% (45 cases); Young's modulus 18% low and 21% (29 cases); index 1% high and 3% (34 cases); dielectric constant κ 3% low and 37% (76 cases); Tauc gap 13% low and 23% (31 cases, and 1 with no value). Over amorphous materials of all sorts, they were 1% high and 2% for 50 bond lengths, and 1% high and 13% for 53 coordination numbers. No formation energy or thermal conductivity was compared.", "properties": {"density": {"bar": "met", "least_change_taken_as_resolved": "12%"}, "Young's modulus": {"bar": "missed, with an error in a change of 21% (23% among films), against a bar of 11% and 64% for predicting no change", "least_change_taken_as_resolved": "26%"}, "refractive index": {"bar": "missed, with an error in a change of 4.1% among films, against a bar of 3.5% and 19% for predicting no change", "least_change_taken_as_resolved": "7%"}, "dielectric constant κ": {"bar": "missed, with an error in a change of 37% (45% among films), against a bar of 15% and 90% for predicting no change", "least_change_taken_as_resolved": "57%"}, "Tauc gap": {"bar": "missed, with an error in a change of 23%, against a bar of 9% and 39% for predicting no change", "least_change_taken_as_resolved": "26%"}, "mean bond length": {"bar": "missed, with an error in a change of 2.7% among films, against a bar of 2% and 22% for predicting no change", "least_change_taken_as_resolved": "4%"}, "mean coordination number": {"bar": "missed, with an error in a change of 13% (15% among films), against a bar of 10% and 69% for predicting no change", "least_change_taken_as_resolved": "17%"}}}, "atoms_in_the_cell": {"Hf": 31, "O": 66, "Zr": 2}, "density_g_per_cm3": 9.26, "youngs_modulus_gpa": 155.745, "mean_coordination": 6.545, "mean_bond_length_angstrom": 2.1, "formation_energy_ev_per_atom": -3.744, "static_dielectric_constant": 19.374, "refractive_index": 2.097, "tauc_gap_ev": 5.546, "bulk_modulus_gpa": 126.822, "shear_modulus_gpa": 60.118, "electronic_dielectric_constant": 4.273, "hse06_gap_between_levels_at_gamma_ev": 5.238, "failures": [], "structure_from_the_learned_potential": {"cubic_cell_side_angstrom": 10.692, "positions_angstrom": {"Hf": [[2.571, 3.065, 2.011], [8.345, 9.942, 3.006], [7.226, 3.276, 0.523], [3.346, 9.027, 2.013], [5.821, 0.406, 8.984], [9.202, 5.455, 5.481], [3.624, 1.779, 6.902], [4.253, 5.68, 6.296], [2.673, 4.298, 9.42], [10.354, 2.441, 1.46], [9.057, 7.971, 9.184], [9.257, 10.423, 6.003], [1.185, 6.529, 7.058], [6.47, 7.045, 4.154], [4.928, 3.455, 4.165], [10.567, 2.569, 6.305], [6.908, 2.848, 6.91], [6.387, 8.517, 0.549], [6.794, 8.347, 7.067], [1.879, 0.758, 4.309], [9.464, 1.025, 9.136], [6.059, 5.641, 8.993], [3.535, 8.756, 6.912], [4.59, 5.747, 1.111], [0.426, 8.042, 3.539], [9.614, 4.695, 8.746], [0.376, 9.444, 0.433], [0.738, 5.989, 0.753], [8.44, 5.992, 1.729], [5.606, 0.774, 1.771], [8.087, 2.558, 3.753]], "O": [[4.488, 10.311, 3.167], [8.67, 3.684, 2.056], [1.22, 1.556, 2.508], [8.402, 1.649, 5.772], [6.731, 9.278, 9.349], [3.314, 10.575, 5.817], [7.568, 6.909, 5.813], [9.951, 6.611, 7.892], [1.815, 2.928, 0.098], [10.691, 0.833, 4.924], [2.817, 5.423, 7.736], [4.013, 4.371, 2.529], [8.442, 4.28, 7.007], [9.481, 9.824, 9.892], [10.215, 2.829, 8.39], [5.785, 4.732, 7.267], [2.321, 9.905, 0.475], [3.713, 0.207, 8.654], [4.741, 7.519, 2.159], [8.134, 7.462, 0.273], [7.47, 6.92, 8.441], [5.351, 1.705, 5.59], [0.771, 4.139, 1.973], [5.287, 7.028, 10.343], [1.859, 8.332, 7.817], [7.258, 10.26, 1.32], [6.2, 1.614, 10.64], [9.525, 5.222, 0.13], [9.205, 1.192, 2.642], [0.147, 6.787, 5.193], [3.75, 1.628, 1.015], [7.494, 4.242, 9.419], [5.148, 5.573, 4.451], [4.821, 9.852, 0.636], [2.845, 7.161, 5.798], [1.732, 7.689, 1.823], [6.584, 5.191, 1.218], [10.245, 6.592, 2.38], [0.446, 0.84, 10.558], [3.83, 3.747, 5.846], [5.549, 10.021, 7.111], [8.693, 9.071, 7.44], [7.363, 8.049, 2.622], [5.322, 2.194, 8.027], [3.396, 2.125, 3.696], [0.14, 7.654, 10.291], [0.258, 4.626, 6.669], [8.067, 5.729, 3.73], [1.809, 2.097, 5.969], [6.844, 0.681, 3.563], [5.262, 8.331, 5.245], [10.094, 9.301, 2.098], [10.411, 0.594, 7.423], [6.817, 3.577, 4.955], [2.683, 5.498, 0.504], [9.737, 9.158, 4.49], [0.861, 5.194, 9.414], [2.642, 2.506, 8.522], [7.633, 1.211, 8.246], [9.671, 3.611, 4.64], [7.431, 9.664, 5.188], [4.946, 7.286, 7.593], [8.936, 2.292, 10.674], [1.942, 9.495, 3.599], [4.669, 4.475, 10.055], [6.234, 2.728, 2.397]], "Zr": [[5.53, 10.471, 4.958], [2.54, 1.07, 10.17]]}}, "structure_relaxed_by_dft": {"cubic_cell_side_angstrom": 10.669, "positions_angstrom": {"Hf": [[2.561, 3.052, 2.013], [8.335, 9.928, 3.016], [7.196, 3.27, 0.502], [3.343, 9.003, 1.996], [5.795, 0.386, 8.966], [9.184, 5.451, 5.472], [3.607, 1.797, 6.861], [4.24, 5.687, 6.27], [2.668, 4.286, 9.403], [10.331, 2.46, 1.439], [9.03, 7.957, 9.167], [9.239, 10.401, 5.996], [1.186, 6.503, 7.057], [6.463, 7.026, 4.132], [4.925, 3.454, 4.144], [10.532, 2.566, 6.287], [6.883, 2.842, 6.907], [6.379, 8.495, 0.564], [6.786, 8.32, 7.047], [1.871, 0.753, 4.291], [9.439, 1.026, 9.112], [6.025, 5.642, 8.964], [3.523, 8.769, 6.966], [4.578, 5.741, 1.11], [0.438, 8.014, 3.534], [9.579, 4.685, 8.726], [0.359, 9.433, 0.433], [0.743, 5.985, 0.739], [8.428, 5.973, 1.728], [5.588, 0.778, 1.775], [8.076, 2.562, 3.744]], "O": [[4.474, 10.279, 3.16], [8.648, 3.69, 2.041], [1.203, 1.561, 2.506], [8.397, 1.657, 5.762], [6.734, 9.254, 9.339], [3.305, 10.552, 5.802], [7.567, 6.892, 5.799], [9.921, 6.598, 7.867], [1.785, 2.919, 0.099], [10.666, 0.817, 4.91], [2.82, 5.394, 7.716], [4.012, 4.355, 2.511], [8.433, 4.259, 6.979], [9.446, 9.809, 9.88], [10.194, 2.822, 8.369], [5.771, 4.727, 7.233], [2.309, 9.886, 0.478], [3.69, 0.154, 8.618], [4.77, 7.513, 2.16], [8.109, 7.434, 0.269], [7.457, 6.894, 8.422], [5.348, 1.701, 5.592], [0.773, 4.146, 1.961], [5.259, 7.025, 10.317], [1.846, 8.304, 7.854], [7.234, 10.235, 1.338], [6.188, 1.598, 10.617], [9.496, 5.205, 0.118], [9.176, 1.194, 2.623], [0.158, 6.759, 5.184], [3.736, 1.631, 1.009], [7.463, 4.226, 9.373], [5.134, 5.562, 4.43], [4.81, 9.838, 0.621], [2.838, 7.179, 5.811], [1.747, 7.649, 1.821], [6.566, 5.186, 1.202], [10.223, 6.58, 2.371], [0.436, 0.841, 10.534], [3.826, 3.742, 5.829], [5.551, 9.998, 7.1], [8.672, 9.061, 7.431], [7.381, 8.021, 2.611], [5.297, 2.182, 8.022], [3.398, 2.113, 3.694], [0.13, 7.642, 10.275], [0.258, 4.618, 6.667], [8.034, 5.694, 3.726], [1.801, 2.109, 5.934], [6.82, 0.691, 3.567], [5.279, 8.296, 5.251], [10.067, 9.264, 2.101], [10.406, 0.592, 7.41], [6.802, 3.562, 4.946], [2.681, 5.493, 0.489], [9.727, 9.119, 4.494], [0.861, 5.193, 9.383], [2.65, 2.49, 8.509], [7.612, 1.195, 8.22], [9.661, 3.605, 4.623], [7.425, 9.648, 5.171], [4.935, 7.266, 7.592], [8.907, 2.296, 10.638], [1.937, 9.475, 3.574], [4.668, 4.453, 10.043], [6.22, 2.728, 2.388]], "Zr": [[5.51, 10.445, 4.954], [2.523, 1.065, 10.137]]}}, "run_times": ["melt and quench on the learned potential PET-MAD-S 1.6, 4 runs (99 atoms): 4,427 to 6,131 s each on 4 vCPUs (AMD EPYC).", "r²SCAN+rVV10 relaxation in VASP, 6 runs (99 atoms): 254 to 1,139 s each on 16 vCPUs (AMD EPYC, Intel Xeon).", "r²SCAN response to a field in VASP, 4 runs (99 atoms): 843 to 1,996 s each on 16 vCPUs (AMD EPYC, Intel Xeon).", "r²SCAN+rVV10 force constants in VASP, 4 runs (99 atoms): 534 to 1,005 s each on 16 vCPUs (AMD EPYC, Intel Xeon).", "r²SCAN+rVV10 elastic constants in VASP, 6 runs (99 atoms): 823 to 1,295 s each on 16 vCPUs (AMD EPYC, Intel Xeon).", "HSE06 levels in VASP, 4 runs (99 atoms): 173 to 1,068 s each on 16 vCPUs (AMD EPYC, Intel Xeon).", "r²SCAN optical spectrum in VASP, 4 runs (99 atoms): 512 to 818 s each on 16 vCPUs (AMD EPYC, Intel Xeon).", "melt and quench on the learned potential PET-MAD-S 1.6 (with VASP's single points, to correct its pressure), 2 runs (99 atoms): 7,315 to 7,684 s each on 4 vCPUs (AMD EPYC)."]}